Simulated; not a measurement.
{"formula": "HfRhPdAl", "space_group": "F-43m", "property": "optical response and colour of a metal", "method": {"name": "r²SCAN", "program": "dft", "known_error": "In our tests on 21 metals, its reflectance near 633 nm missed the measured one by 4 percentage points in the median, but by 19 to 28 in copper, TiN and AuAl₂, and in an earlier test by 38 in VN."}, "notes": ["The spectrum is that of independent particles, without local fields or spin–orbit coupling. The free electrons' damping isn't calculated, but taken as 0.1 eV. The transitions between bands are smeared by 0.1 eV, and their lifetimes, which would smooth peaks and dips, are left out.", "A reflectance is a flat surface's at normal incidence, and the colour is that of its mirror reflection in daylight. They and ε are means over polarisations. The film is free-standing and has that mean ε, and the sunlight is AM1.5G. The sphere is far smaller than the wavelength, and a value for a range is a mean over photon energy. The dip is the lowest clear local minimum from 390 to 750 nm, and its place is only rough.", "The lowest plasmon is taken as the first energy at which ε₁ rises through zero with an ε₂ under 2, or under 5 if that zero is sharp. The strongest peak of energy loss can lie far higher. Over 8 eV ε₁ often grazes zero, so the plasmon can be many eV wide, and another zero could have counted. Its energy hasn't been tested against measurement."], "structure": {"cell": {"a": 6.328}, "sites": [["Hf", "4a", 0, 0, 0], ["Rh", "4c", 0.25, 0.25, 0.25], ["Pd", "4d", 0.75, 0.75, 0.75], ["Al", "4b", 0.5, 0.5, 0.5]], "relaxed_in": "r²SCAN", "starting_structure": "a calculated one from the Open Quantum Materials Database"}, "values": {"unscreened_plasma_energy_of_free_electrons_eV": 4.79, "lowest_plasmon_eV": 15.74, "interband_onset_eV": null, "reflectance_percent": {"450 nm": 35, "550 nm": 34, "633 nm": 37, "650 nm": 39}, "permittivity_at_633_nm": {"ε1": 1.1, "ε2": 8.6}, "dip_in_reflectance": {"wavelength_nm": 520, "reflectance_percent": 33}, "interband_ε2": {"0.5 eV": 48, "0.75 eV": 31, "1 eV": 35, "1.25 eV": 23, "1.5 eV": 12, "2 eV": 8.4, "3 eV": 12, "5 eV": 13}, "colour_CIELAB": {"L*": 66, "a*": 4, "b*": -1, "C*": 4}, "sunlight_absorbed_by_an_opaque_piece_percent": 46, "daylight_through_a_10_nm_film_percent": 44, "absorption_of_a_small_sphere_in_water_um2_per_um3": {"400 to 700 nm": 16, "700 to 1350 nm": 8.3}, "mean_interband_ε2_from_800_to_2500_nm": 28}, "ground_state": {"method": "r²SCAN", "program": "dft", "energy_above_hull_meV_per_atom": 39, "magnetic_order": "none"}, "notes_on_the_results": {"notes": ["The mean ε₁ first rises through zero at 1.89 eV, but with an ε₂ of 8.5 that is too damped to count as a plasmon. The lowest zero that is sharp, or has little loss, is the plasmon at 15.74 eV.", "Up to 8 eV, the mean ε₂ of the transitions between bands has local peaks of 14 at 3.5 eV and 13 at 5.1 eV. It is already over 1 at 0.3 eV, the lowest energy that is looked at, so no onset is given. A clear window, in which it stays under 1 just above the plasmon, is looked for only where the plasmon lies under 5 eV.", "Between 0.5 and 5 eV, a small sphere of it in water absorbs with its most prominent peak at 1.77 eV, where its cross-section for each volume is 22 μm² per μm³ and ε is −2.3 + 8.6i. By 5 eV that cross-section has risen further, to 34. The sphere's plasmon needs ε₁ near −3.5 and a small ε₂."]}, "run_times": {"this_property": ["r²SCAN single point with independent-particle optics (4 atoms, 1,024 k-points, 68 bands, k·p interpolation between the k-points): 32 s on 4 vCPUs (AMD EPYC)."]}}